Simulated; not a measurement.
{"formula": "Ti3SIBr6", "space_group": "P3m1", "property": "one free layer's structure and bands, and the energy to peel it off the crystal", "method": {"name": "r²SCAN+U+rVV10 (U = 1.4 eV on Ti), with HSE06 for the gap that is marked so", "program": "dft", "known_error": "Layers with moments or a Hubbard U are all but untested against measurement, and in our tests of r²SCAN+rVV10 on others its exfoliation energies lay within the wide scatter of measurements for three crystals and 35% under the one measurement for a fourth, the gaps of 11 monolayers were on average a fifth narrower than tunnelling spectra give on a substrate (which itself narrows them), and the ionisation energies of three dichalcogenides were within 0.15 eV of the usual values on a substrate, so that with the narrow gaps their affinities came out 0.4 to 0.6 eV too large, while wide-gap BN's ionisation energy was 1.5 eV too small. Those tests were all without HSE06."}, "notes": ["A layer's two faces differ, and the crystal's layers all point one way, so the free layer's energy includes that of the field across it, which the crystal lacks.", "The layer is polar, so its ionisation energies and affinities are for its lower face and then its upper one, by the heights in its structure.", "The layer's gap and levels depend on the Hubbard U, and on the program: in our tests on three such layers, two programs' gaps differed by 0.03 to 0.5 eV.", "The layer's other figures leave out spin–orbit coupling.", "The free layer keeps the order of spins that it has within the crystal, and no other was tried.", "The crystal's spins or orbitals distort it. The bulk structure given here averages that out, but the layer keeps it, and its strain and contacts are counted from the distorted crystal.", "The shortest contact between the crystal's layers is I–Br.", "The layer was relaxed with about 14 Å of vacuum between its images, keeping its symmetry, and wasn't tested for distortions or unstable vibrations. Its cell is converged to about 0.3% by its stress, with any steps made between relaxations in fixed cells.", "The space group and the ground state are the bulk crystal's, as are the sizes of the errors in the later notes, though their warnings about the method hold for the layer too.", "The remaining notes are on the crystal's structure and ground state.", "In our tests on five chlorides and bromides, the gap in r²SCAN with a U was up to 1.5 eV too narrow.", "r²SCAN+U+rVV10 can choose the wrong magnetic order, or give one to a crystal that really has none.", "A U can give moments to a compound with one d electron that really has none, as it does the metal SrVO₃, and VO₂, whose ions really pair."], "caution": "Some of these results are doubtful; see the notes after them.", "structure": {"free_layer": {"layer_group_in_its_standard_setting": "cm11", "cell": {"a": 7.525, "b": 13.024, "gamma": 90.16}, "columns": ["element", "x", "y", "height_Å", "moment_within_its_sphere_μB"], "atoms": [["Ti", 0.0001, 0.1582, -0.219, 0.85], ["Ti", 0.2376, 0.9208, -0.219, 0.85], ["Ti", 0.2626, 0.4208, -0.219, 0.85], ["Ti", 0.5001, 0.6582, -0.219, 0.85], ["Ti", 0.7376, 0.4208, -0.219, 0.85], ["Ti", 0.7626, 0.9208, -0.219, 0.85], ["S", 0.0003, 0.9999, -1.487, -0.03], ["S", 0.5002, 0.4999, -1.487, -0.03], ["I", 0.4998, 0.8333, 1.619, -0.01], ["I", 0.9998, 0.3333, 1.619, -0.01], ["Br", 0.2412, 0.2529, -1.619, -0.02], ["Br", 0.7412, 0.7529, -1.619, -0.02], ["Br", 0.0003, 0.4943, -1.615, -0.02], ["Br", 0.5003, 0.9943, -1.615, -0.02], ["Br", 0.2584, 0.7526, -1.614, -0.02], ["Br", 0.7585, 0.2526, -1.614, -0.02], ["Br", 0.2434, 0.0812, 1.319, -0.02], ["Br", 0.4998, 0.3378, 1.319, -0.02], ["Br", 0.7434, 0.5812, 1.319, -0.02], ["Br", 0.9998, 0.8378, 1.319, -0.02], ["Br", 0.2572, 0.5808, 1.323, -0.02], ["Br", 0.7572, 0.0809, 1.323, -0.02]], "relaxed_in": "r²SCAN+U+rVV10 (U = 1.4 eV on Ti)"}, "bulk_crystal": {"cell": {"a": 7.509, "c": 6.3}, "sites": [["Ti", "3d", 0.1571, 0.8429, 0], ["S", "1a", 0, 0, 0.2061], ["I", "1b", "1/3", "2/3", 0.7192], ["Br", "3d", 0.4966, 0.5034, 0.2202], ["Br", "3d", 0.8386, 0.1614, 0.7525]], "relaxed_in": "r²SCAN+U+rVV10 (U = 1.4 eV on Ti)", "starting_structure": "a calculated one, made by putting other elements into a structure from the Materials Project or the Crystallography Open Database and relaxing it with the learned potential PET-OMat"}}, "values": {"exfoliation_energy_meV_per_Å2": 12.7, "exfoliation_energy_meV_per_atom": 57, "exfoliation_energy_from_a_better_stacking_meV_per_Å2": 13.2, "layer_band_gap_eV": 1.36, "layer_band_gap_hse06_eV": 2.13, "layer_band_gap_with_spin_orbit_eV": 1.34, "layer_ionisation_energy_eV": [6.28, 5.96], "layer_electron_affinity_eV": [4.92, 4.6], "layer_step_in_vacuum_level_eV": 0.32, "layer_magnetic_order": "ferromagnetic", "layer_net_moment_μB_per_formula_unit": 3.0, "layer_thickness_between_outermost_nuclei_Å": 3.24, "layer_strain_when_freed_percent": {"least": 0.0, "greatest": 0.3}, "layer_spacing_in_the_crystal_Å": 6.3, "shortest_contact_between_layers_Å": 3.79}, "ground_state": {"method": "r²SCAN+U+rVV10", "program": "dft", "energy_above_hull_meV_per_atom": 24, "magnetic_order": "ferromagnetic", "kind_of_order_is_decided_in_this_method": false}, "notes_on_the_results": {"notes": ["By an estimate from runs of rigid layers, the crystal would gain 0.5 meV/Å² by sliding its layers to another stacking.", "Whether the layer's gap is direct is left open, since its cell is nearly 2 copies of a smaller one.", "In HSE06, by the DFT code, at the same positions and without spin–orbit coupling or a dipole correction, the layer's gap is 2.13 eV. The crystal's gap in HSE06 is 1.91 eV.", "In the DFT code's r²SCAN+U+rVV10, with no dipole correction, the layer's gap is 1.34 eV with spin–orbit coupling and 1.36 eV without. The run with the coupling was started with the spins along the layer's normal.", "The cell given is the layer's magnetic one, with 2 times the area of its chemical cell.", "Its electrons with a Hubbard U keep the orbitals that they fill in the crystal.", "The remaining notes are on the crystal's structure and ground state.", "The magnetic order is undecided, since an order that lay near or below parallel spins in rougher runs has no final run on this structure.", "Relaxing the crystal in its magnetic order failed or led to another order, so its structure is not its own minimum.", "A distortion to a lower symmetry shifts atoms by up to 0.01 Å, which is averaged out in the structure that is given."]}, "run_times": {"this_property": ["r²SCAN+U+rVV10 single point, 10 runs (spin-polarised): from 18 s to 65 s (both of those: 22 atoms, 30 k-points) on 16 vCPUs, summing to 6.8 min.", "r²SCAN+U+rVV10 relaxation in a fixed cell, 5 runs (22 atoms, 6 k-points, spin-polarised, cell with vacuum): from 53 s (4 steps) to 2.8 min (5 steps) on 16 vCPUs (Intel Xeon), summing to 6.7 min.", "r²SCAN+U+rVV10 single point with band energies, 5 runs (spin-polarised, cell with vacuum): from 26 s (11 atoms, 12 k-points, bands at 17 k-points) to 3.5 min (22 atoms, 6 k-points, bands at 43 k-points) on 16 vCPUs (Intel Xeon), summing to 10 min.", "HSE06 single point with band energies (22 atoms, 4 k-points, bands at 4 k-points, spin-polarised, cell with vacuum): 3.5 min on 32 vCPUs (Intel Xeon).", "HSE06 single point with band energies (11 atoms, 36 k-points, bands at 3 k-points, spin-polarised): 2.5 min on 16 vCPUs (Intel Xeon).", "r²SCAN+U+rVV10+SOC single point with band energies (11 atoms, 12 k-points, bands at 17 k-points, cell with vacuum): 75 s on 16 vCPUs (Intel Xeon).", "Together these used 9.1 vCPU-hours."]}}